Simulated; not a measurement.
{"material": "amorphous SiO₂/largely crystalline HfO₂ with an oxide layer of 50% Sm and 50% Te", "family": "dipole layers between amorphous silica and largely crystalline hafnia", "design": {"dopant": "Sm", "codopant": "Te", "share": 50}, "added_cations_1e14_per_cm2": {"Sm": 3.63, "Te": 3.63}, "method": "Learned potentials made this structure. NEP89 quenched the two films, and PET-MAD relaxed them, and then, with every mass set to 25 u, melted the middle of the stack at 5000 K, held it at 3200 K for 4.5 ps, cooled it to 1400 K in 9 ps and then to 100 K, and relaxed it. r²SCAN in our DFT code at 500 eV (PAW, Γ point, dipole correction) then relaxed it for up to 12 steps, towards 0.12 eV/Å. Atoms tagged 0 stayed where the potentials put them, and those tagged 2 moved as one body. The undoped stacks' and crystalline oxides' values were calculated beforehand in our DFT code, with the same PAW files. A threshold shift is the vacuum step of a blank, which is the same stack with a layer of HfO₂, less this stack's. The learned potential is poor for open 4f shells, so it melted Y in place of Sm, and only the DFT relaxation tells the two apart. There Sm is trivalent, with its 4f electrons held in the core, so their levels are left out of the gap.", "check_against_measurements": "This method missed its check: for six elements, differences between mean shifts were 0.32 V off, where 0.25 was allowed and predicting no change gives 0.44. That supports a large change's direction, and not its size. The other quantities are unchecked. No measured shift was compared for Sm. No measured shift was compared for Te.", "limits": "There is no silicon channel, gate metal or fixed charge, and the layer was put at the interface by hand. The potentials have no explicit long-range electrostatics. PET-MAD's energies favour large dipoles more than r²SCAN's do, so it probably exaggerates differences between layers. The slab's free faces can set its gap. The melt's height is fixed by an assumed volume for each oxide, which the added thickness mostly repeats.", "note": "This is one small glass. Its step scatters from glass to glass by 0.6 to 1.2 V, depending on the layer, so only the mean of many is a prediction. A state's shares are as our DFT code divides it among the atoms, and another division would give other shares.", "caution": "Some of these results are doubtful; see the notes after them.", "zero_of_the_shifts": "The blank only adds HfO₂ to HfO₂, which should shift nothing, yet its vacuum step lies 0.26 ± 0.05 V from that of the stack with no layer, for an unknown cause. So the zero of these shifts is unsure by about that much, and those from the blank were mostly more negative than the measured ones.", "threshold_shift_of_all_cells_V": {"mean": -0.492, "standard_error": 0.078, "cells": 128, "mean_from_the_stack_with_no_layer": -0.228}, "r2SCAN": {"vacuum_step_hafnia_less_silica_eV": -1.601, "slab_gap_eV": 3.838, "highest_filled_state_shares": {"O": 0.8, "Si": 0.02, "Hf": 0.0, "Te": 0.18, "Sm": 0.01}, "lowest_empty_state_shares": {"O": 0.46, "Si": 0.01, "Hf": 0.06, "Te": 0.44, "Sm": 0.04}, "threshold_shift_V": -0.294, "largest_force_left_eV_per_angstrom": 0.063, "dopants": {"Sm": {"effective_coordination_number": 5.48, "oxygen_bond_angstrom": 2.326, "share_of_its_oxygens_on_Si": 0.52, "share_of_its_oxygens_on_Hf": 0.43}, "Te": {"effective_coordination_number": 3.15, "oxygen_bond_angstrom": 1.917, "share_of_its_oxygens_on_Si": 0.33, "share_of_its_oxygens_on_Hf": 0.33}}, "Si_O_Si_bridges": 40, "oxygens_on_one_Si": 16, "O_O_bonds": 0}, "structure_from_the_learned_potentials": {"cell_angstrom": [10.5, 10.5, 30.0], "elements": "O O O O Si Si O Si Si Si Si O O Si O O O O Si O O O Si O O O Si Si O Si Si Si Si O O O O Si O O O Si O Si O O O O Si O O O O O O Si Si O Si O O O O O Si O O O O Si O O Hf O O O O O O O O O O O O O O Hf O Hf O Hf O O Hf O O O O O Hf Hf O Hf O O O O O Hf O Hf Hf Hf O Hf O Hf O Hf O O O O O O Hf Hf Hf O Hf O O O Hf Hf Hf O O O O Hf Hf O O Te O O Te O Te Sm Te O O O O Sm O O O O O Sm Sm O", "tags": "1110011010111111010010010010010001010111011110111000001101001110101001011121111211222112221122121211212122222221122212121212111222121121211211121111111111111111111111", "positions_angstrom": [[1.653, 5.027, 11.432], [9.291, 7.235, 11.429], [4.955, 6.09, 13.724], [1.158, 9.436, 7.465], [10.282, 9.322, 8.271], [7.975, 6.45, 12.053], [9.016, 7.642, 18.682], [3.871, 9.848, 6.779], [1.21, 3.974, 12.604], [7.702, 5.45, 6.731], [3.648, 0.273, 9.673], [4.359, 6.974, 11.286], [0.905, 6.972, 9.924], [9.324, 8.406, 17.186], [4.615, 10.205, 10.852], [10.447, 3.273, 11.875], [6.388, 6.367, 6.532], [2.92, 7.577, 13.697], [8.786, 3.986, 9.124], [4.925, 8.612, 6.609], [10.236, 4.63, 9.485], [4.45, 1.598, 9.101], [5.206, 7.167, 7.292], [0.272, 0.666, 12.397], [5.641, 7.363, 8.857], [8.546, 9.056, 5.692], [4.304, 7.384, 12.877], [4.771, 2.083, 7.588], [7.656, 3.997, 5.996], [1.112, 5.368, 9.941], [1.164, 9.407, 5.854], [3.706, 4.853, 8.188], [9.131, 0.048, 6.094], [4.793, 5.027, 9.442], [3.899, 6.18, 7.252], [8.154, 3.396, 10.478], [9.299, 10.493, 7.724], [8.846, 3.441, 11.946], [8.801, 10.321, 14.049], [9.07, 4.793, 15.779], [9.624, 7.906, 7.811], [0.072, 8.02, 10.819], [7.523, 7.259, 13.345], [9.565, 1.082, 13.447], [5.128, 0.933, 13.331], [0.422, 7.996, 5.445], [2.161, 0.384, 10.401], [6.829, 6.22, 10.92], [5.405, 6.385, 10.149], [3.931, 3.467, 7.356], [6.352, 2.299, 7.456], [4.395, 0.877, 6.544], [0.125, 0.099, 5.388], [2.744, 9.601, 5.595], [3.378, 5.902, 20.965], [1.537, 10.336, 11.841], [9.46, 7.758, 6.175], [1.06, 8.764, 11.876], [7.792, 2.586, 6.802], [8.871, 6.288, 5.955], [8.436, 4.917, 12.542], [8.448, 2.136, 12.82], [0.666, 4.739, 13.938], [8.246, 1.367, 5.812], [4.508, 10.262, 12.475], [8.867, 2.793, 8.013], [1.726, 0.154, 15.295], [2.251, 5.004, 8.886], [7.91, 5.144, 8.336], [4.27, 0.175, 17.548], [3.472, 9.816, 8.367], [10.217, 9.3, 9.869], [1.952, 2.54, 19.107], [5.913, 5.975, 20.786], [1.548, 9.452, 24.609], [8.652, 4.309, 19.009], [3.265, 9.352, 17.427], [3.56, 6.368, 16.252], [5.625, 0.045, 18.483], [6.791, 5.954, 24.612], [5.841, 9.457, 20.721], [7.377, 2.898, 17.014], [1.863, 7.702, 22.793], [9.606, 9.457, 24.56], [9.602, 5.961, 24.567], [8.359, 0.839, 19.079], [4.472, 3.807, 15.263], [5.643, 0.704, 24.181], [4.393, 4.211, 22.599], [8.235, 5.958, 23.09], [8.525, 9.377, 20.83], [4.807, 7.63, 20.542], [4.393, 0.704, 22.594], [7.118, 4.206, 22.796], [7.354, 5.89, 19.321], [7.117, 0.706, 22.796], [0.788, 4.144, 18.882], [4.349, 5.964, 24.557], [8.535, 2.554, 20.934], [3.296, 2.39, 20.933], [5.647, 4.206, 24.184], [4.647, 0.638, 20.504], [7.117, 7.706, 22.799], [7.422, 2.68, 19.132], [1.866, 0.704, 22.792], [9.645, 0.706, 22.606], [9.605, 2.456, 24.561], [6.792, 9.456, 24.612], [1.863, 4.208, 22.787], [2.981, 9.454, 23.076], [4.35, 9.457, 24.549], [9.878, 0.766, 20.499], [1.905, 9.566, 19.188], [0.4, 0.704, 24.187], [9.644, 4.208, 22.607], [5.642, 7.705, 24.185], [6.369, 7.678, 18.872], [0.401, 4.205, 24.188], [8.562, 6.083, 20.917], [0.398, 7.703, 24.191], [0.58, 2.439, 20.714], [1.547, 5.951, 24.61], [0.767, 0.726, 18.901], [1.548, 2.458, 24.603], [3.412, 4.009, 18.937], [3.248, 9.432, 20.755], [5.159, 7.188, 17.176], [2.983, 5.956, 23.079], [8.233, 9.456, 23.088], [4.35, 2.456, 24.548], [10.033, 4.226, 20.512], [6.791, 2.455, 24.608], [5.558, 8.578, 15.982], [3.906, 7.245, 18.798], [8.235, 2.455, 23.087], [10.106, 7.697, 20.524], [2.982, 2.457, 23.074], [5.846, 2.233, 20.384], [1.673, 2.341, 16.903], [9.645, 7.703, 22.606], [1.156, 7.772, 19.118], [4.652, 4.141, 20.481], [7.337, 9.526, 19.149], [4.392, 7.704, 22.596], [2.433, 3.081, 13.097], [10.001, 6.141, 14.677], [4.478, 1.016, 16.264], [2.866, 10.406, 12.827], [7.174, 4.291, 15.809], [8.082, 9.466, 17.203], [0.39, 1.099, 16.281], [7.325, 8.905, 14.736], [3.436, 5.241, 14.655], [0.303, 9.051, 17.03], [10.323, 1.971, 14.635], [0.525, 9.55, 20.763], [0.906, 6.583, 15.82], [2.122, 8.443, 15.645], [6.673, 5.766, 16.98], [8.873, 7.548, 15.872], [0.582, 5.938, 20.782], [6.129, 4.292, 19.068], [5.118, 8.817, 13.011], [2.135, 5.857, 19.112], [3.484, 1.761, 14.527], [3.378, 0.878, 18.818]]}, "structure_after_r2SCAN": {"cell_angstrom": [10.5, 10.5, 30.0], "elements": "O O O O Si Si O Si Si Si Si O O Si O O O O Si O O O Si O O O Si Si O Si Si Si Si O O O O Si O O O Si O Si O O O O Si O O O O O O Si Si O Si O O O O O Si O O O O Si O O Hf O O O O O O O O O O O O O O Hf O Hf O Hf O O Hf O O O O O Hf Hf O Hf O O O O O Hf O Hf Hf Hf O Hf O Hf O Hf O O O O O O Hf Hf Hf O Hf O O O Hf Hf Hf O O O O Hf Hf O O Te O O Te O Te Sm Te O O O O Sm O O O O O Sm Sm O", "tags": "1110011010111111010010010010010001010111011110111000001101001110101001011121111211222112221122121211212122222221122212121212111222121121211211121111111111111111111111", "positions_angstrom": [[1.63, 5.118, 11.415], [9.347, 7.212, 11.375], [5.031, 5.98, 13.719], [1.158, 9.436, 7.465], [10.282, 9.322, 8.271], [8.043, 6.414, 11.992], [9.228, 7.694, 18.504], [3.871, 9.848, 6.779], [1.312, 3.974, 12.535], [7.702, 5.45, 6.731], [3.698, 0.254, 9.661], [4.419, 6.826, 11.247], [0.937, 7.017, 9.848], [9.404, 8.376, 16.943], [4.696, 10.121, 10.778], [10.55, 3.247, 11.81], [6.388, 6.367, 6.532], [2.966, 7.399, 13.595], [8.786, 3.986, 9.124], [4.925, 8.612, 6.609], [10.226, 4.663, 9.474], [4.45, 1.598, 9.101], [5.206, 7.167, 7.292], [0.426, 0.692, 12.391], [5.641, 7.363, 8.857], [8.546, 9.056, 5.692], [4.369, 7.226, 12.823], [4.771, 2.083, 7.588], [7.656, 3.997, 5.996], [1.104, 5.41, 9.912], [1.164, 9.407, 5.854], [3.706, 4.853, 8.188], [9.131, 0.048, 6.094], [4.848, 4.975, 9.387], [3.899, 6.18, 7.252], [8.201, 3.364, 10.484], [9.299, 10.493, 7.724], [8.952, 3.426, 11.922], [8.992, 10.324, 14.02], [9.244, 4.72, 15.666], [9.624, 7.906, 7.811], [0.11, 8.03, 10.786], [7.559, 7.221, 13.261], [9.726, 1.104, 13.443], [5.334, 0.72, 13.267], [0.422, 7.996, 5.445], [2.237, 0.374, 10.411], [6.91, 6.149, 10.85], [5.475, 6.317, 10.101], [3.931, 3.467, 7.356], [6.352, 2.299, 7.456], [4.395, 0.877, 6.544], [0.125, 0.099, 5.388], [2.744, 9.601, 5.595], [3.725, 5.84, 20.754], [1.632, 10.299, 11.83], [9.46, 7.758, 6.175], [1.098, 8.748, 11.864], [7.792, 2.586, 6.802], [8.871, 6.288, 5.955], [8.549, 4.906, 12.509], [8.581, 2.151, 12.848], [0.778, 4.653, 13.914], [8.246, 1.367, 5.812], [4.618, 10.119, 12.396], [8.867, 2.793, 8.013], [1.868, 0.155, 15.172], [2.251, 5.004, 8.886], [7.91, 5.144, 8.336], [4.537, 0.107, 17.42], [3.472, 9.816, 8.367], [10.231, 9.323, 9.87], [2.295, 2.466, 18.966], [6.26, 5.906, 20.644], [1.94, 9.383, 24.447], [8.977, 4.241, 18.848], [3.394, 9.416, 17.296], [3.718, 6.193, 16.309], [5.869, -0.136, 18.363], [7.183, 5.885, 24.45], [6.228, 9.384, 20.602], [7.658, 2.799, 16.864], [2.255, 7.633, 22.631], [9.998, 9.388, 24.398], [9.994, 5.892, 24.405], [8.683, 0.738, 18.92], [4.63, 3.72, 15.214], [6.035, 0.635, 24.019], [4.785, 4.142, 22.437], [8.627, 5.889, 22.928], [8.895, 9.309, 20.68], [5.156, 7.567, 20.394], [4.785, 0.636, 22.432], [7.51, 4.137, 22.634], [7.671, 5.814, 19.18], [7.51, 0.637, 22.634], [1.082, 4.016, 18.682], [4.741, 5.895, 24.396], [8.908, 2.478, 20.76], [3.668, 2.341, 20.788], [6.039, 4.137, 24.022], [5.027, 0.574, 20.361], [7.509, 7.637, 22.637], [7.764, 2.604, 18.966], [2.258, 0.635, 22.63], [10.037, 0.637, 22.444], [9.997, 2.387, 24.399], [7.184, 9.387, 24.45], [2.255, 4.139, 22.625], [3.373, 9.385, 22.914], [4.742, 9.388, 24.387], [10.218, 0.69, 20.344], [2.283, 9.51, 19.153], [0.792, 0.635, 24.025], [10.036, 4.139, 22.445], [6.034, 7.636, 24.023], [6.65, 7.574, 18.72], [0.793, 4.136, 24.026], [8.911, 6.032, 20.745], [0.79, 7.634, 24.029], [0.942, 2.369, 20.57], [1.939, 5.882, 24.448], [1.11, 0.62, 18.773], [1.94, 2.389, 24.442], [3.746, 3.924, 18.756], [3.638, 9.366, 20.672], [5.399, 7.074, 17.074], [3.375, 5.887, 22.917], [8.625, 9.387, 22.926], [4.742, 2.388, 24.386], [10.383, 4.161, 20.331], [7.184, 2.386, 24.446], [5.527, 8.468, 15.858], [4.167, 7.37, 18.662], [8.627, 2.386, 22.925], [10.418, 7.667, 20.327], [3.374, 2.388, 22.912], [6.218, 2.14, 20.216], [1.997, 2.239, 16.771], [10.037, 7.634, 22.444], [1.377, 7.825, 18.824], [4.962, 4.089, 20.316], [7.644, 9.436, 19.011], [4.784, 7.635, 22.434], [2.592, 3.122, 12.956], [10.165, 6.093, 14.621], [4.838, 0.94, 16.148], [2.992, 10.292, 12.786], [7.394, 4.178, 15.664], [8.138, 9.407, 16.987], [0.597, 1.08, 16.225], [7.311, 8.992, 14.559], [3.551, 5.125, 14.674], [0.323, 9.068, 16.669], [10.49, 1.979, 14.624], [0.896, 9.474, 20.686], [1.006, 6.468, 15.855], [2.255, 8.412, 15.543], [6.881, 5.631, 16.817], [8.91, 7.423, 15.727], [0.912, 5.905, 20.5], [6.463, 4.211, 18.938], [5.177, 8.662, 12.929], [2.417, 5.826, 18.73], [3.63, 1.692, 14.454], [3.727, 0.848, 18.719]]}, "notes_on_the_results": {"known_limit": "Where our DFT code holds a lanthanide's 4f shell in the core, it uses pslibrary's PAW files with an added f projector. That projector was set by agreement with VASP, so a repeat in VASP isn't wholly independent. "}, "run_times": ["melt and quench of 2 cells with the learned potential PET-MAD, 64 runs (166 atoms): 2,149 to 7,914 s each on 4 vCPUs (AMD EPYC, Intel Xeon).", "r²SCAN relaxation in our DFT code, 128 runs (166 atoms): 129 to 959 s each on 16 vCPUs (AMD EPYC, Intel Xeon).", "HSE06 single point in our DFT code, 4 runs (166 atoms): 522 to 1,186 s each on 16 vCPUs (AMD EPYC, Intel Xeon)."]}